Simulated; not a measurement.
{"formula": "C4H11BBrF4N", "space_group": "P2_1/m", "property": "Bader charges", "method": {"name": "r²SCAN+rVV10, with Bader's analysis of the density", "program": "our DFT code", "known_error": "In our tests on over 100 crystals, our DFT code's and VASP's mean charges of an element differed by 0.01 e in the median, and by about 0.3 e at most, in perchlorates, where our DFT code's match a calculation with all the electrons."}, "notes": ["Sites are numbered by element in the order of the structure's list, and are given only where an element's atoms differ by 0.05 e or more.", "A Bader charge is not an oxidation state: in a salt it's usually smaller, and in an alloy it also counts how the atoms share the space.", "Our own script averages the atoms' charges, and gives any maximum of the density on a bond between two like atoms of a non-metal or metalloid to those atoms.", "The remaining notes are on the crystal's structure and ground state.", "In a crystal of molecules, the gap in r²SCAN+rVV10 was typically 35 to 45% narrower than by G₀W₀ in our tests."], "structure": {"cell": {"a": 5.802, "b": 7.572, "c": 9.292, "beta": 104.76}, "sites": [["C", "2e", 0.1435, 0.25, 0.3866], ["C", "2e", 0.2171, 0.25, 0.1435], ["C", "4f", 0.1272, 0.5881, 0.8198], ["H", "2e", 0.134, 0.25, 0.0248], ["H", "4f", 0.0127, 0.0273, 0.7945], ["H", "4f", 0.2105, 0.5971, 0.9384], ["H", "4f", 0.2505, 0.1308, 0.4127], ["H", "4f", 0.2604, 0.5837, 0.7564], ["H", "4f", 0.3238, 0.1316, 0.176], ["B", "2e", 0.5525, 0.25, 0.7586], ["N", "2e", 0.0223, 0.25, 0.2234], ["Br", "2e", 0.9193, 0.25, 0.5088], ["F", "2e", 0.4078, 0.25, 0.8578], ["F", "2e", 0.7936, 0.25, 0.8415], ["F", "4f", 0.4883, 0.5986, 0.3311]], "relaxed_in": "r²SCAN+rVV10", "starting_structure": "a measured one from the Crystallography Open Database"}, "values": {"mean_charges_e": {"C": 0.22, "H": 0.11, "B": 2.52, "N": -1.04, "Br": -0.06, "F": -0.87}, "charges_of_unlike_sites_e": {"H1": 0.12, "H2": 0.11, "H3": 0.09, "H4": 0.15, "H5": 0.1, "H6": 0.09}, "mean_basin_volumes_Å3": {"C": 8.9, "H": 5.4, "B": 1.0, "N": 7.3, "Br": 32.4, "F": 15.3}}, "ground_state": {"method": "r²SCAN+rVV10", "program": "our DFT code", "energy_above_hull_meV_per_atom": 107, "magnetic_order": "none"}, "notes_on_the_results": {"notes": ["The remaining notes are on the crystal's structure and ground state.", "Its volume ends 6% smaller than in the measured structure from which it began. The calculation leaves out thermal and zero-point expansion."]}, "run_times": {"this_property": ["Our DFT code, r²SCAN+rVV10 single point with Bader charges (44 atoms, 112 k-points): 26 s on 16 vCPUs (AMD EPYC)."]}}